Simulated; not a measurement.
{"formula": "CsCeMnTe3", "space_group": "Cmcm", "property": "relaxed structure and formation energy", "method": {"name": "r²SCAN+rVV10", "program": "dft"}, "notes": ["A learned potential took the relaxation's first steps, and DFT finished it. No distortion of lower symmetry was looked for, except any that an order of spins or orbitals brings, so the crystal may be unstable against one.", "The values with spin–orbit coupling rest on a further run, with no atom moved and the spins started along c. All the others leave it out.", "The hull is built from a list of measured and predicted phases of these elements, in the same method. Most of those were relaxed by a learned potential and then loosely by DFT, which in a few left the potential's cell as it was.", "In our tests the cohesive energies of 22 transition metals missed by 0.4 eV per atom on average, and a compound carries its elements' errors in proportion.", "A label such as Te1 counts that element's sites, in the structure's order.", "The formation energy is relative to bcc Cs, fcc Ce, antiferromagnetic δ-Mn (lower in r²SCAN+rVV10 than its usual form) and trigonal Te.", "r²SCAN leaves the 4f electron of trivalent Ce at the Fermi level, which can make an insulator a metal. A partly filled 4f shell has several states in r²SCAN, and a calculation can end in one that is up to 0.1 eV per atom above the lowest.", "Its gap is called direct or indirect in the zone of the magnetic cell, which is twice as large as the crystal's primitive cell and folds its bands.", "r²SCAN+rVV10 can choose the wrong magnetic order, or give one to a crystal that really has none.", "The moment on Ce is the spin alone, without the orbital moment, which opposes the spin and is usually larger."], "caution": "Some of these results are doubtful; see the notes after them.", "values": {"formation_energy_eV_per_atom": -1.333, "energy_above_hull_meV_per_atom": 0, "cohesive_energy_eV_per_atom": 4.02, "band_gap_eV": 0.97, "gap_is_direct": true, "least_direct_gap_eV": 0.97, "density_g_per_cm3": 5.14, "volume_Å3_per_atom": 38.25, "magnetic_order": "antiferromagnetic", "kind_of_order_is_decided_in_this_method": true, "net_moment_μB_per_formula_unit": 0.0, "formation_energy_with_spin_orbit_eV_per_atom": -1.325, "band_gap_with_spin_orbit_eV": 0.93, "dimensions_of_bonding": 3, "is_polar": false, "nearest_neighbours_Å": {"Mn–Te": 2.7, "Ce–Te": 3.18, "Cs–Te": 3.82}, "neighbours": {"Cs": "8 Te (2 at 3.82, 4 at 3.89 and 2 at 4.23 Å)", "Ce": "6 Te (2 at 3.18 and 4 at 3.20 Å) [CeTe₆ octahedron]", "Mn": "4 Te (2 at 2.70 and 2 at 2.80 Å) [MnTe₄ tetrahedron, angles 108 to 115°]", "Te1": "2 Mn at 2.80 Å (110° apart), 2 Ce at 3.18 Å and 2 Cs at 3.82 Å", "Te2": "1 Mn at 2.70 Å, 2 Ce at 3.20 Å and 3 Cs (2 at 3.89 and 1 at 4.23 Å)"}, "shortest_distances_of_other_pairs_Å": {"Ce–Mn": 3.86}, "lowest_mixture_of_other_formulas": [{"formula": "Cs2Mn3Te4", "space_group": "Ibam", "share_of_atoms": 0.5, "formation_energy_eV_per_atom": -0.953, "structure_is_from": "the Materials Project"}, {"formula": "Ce2Te3", "space_group": "Pnma", "share_of_atoms": 0.278, "formation_energy_eV_per_atom": -1.74, "structure_is_from": "the Materials Project"}, {"formula": "CsCeTe2", "space_group": "R-3m", "share_of_atoms": 0.222, "formation_energy_eV_per_atom": -1.679, "structure_is_by_analogy": true}], "energy_above_that_mixture_meV_per_atom": 0}, "structure": {"cell": {"a": 4.575, "b": 16.545, "c": 12.127}, "sites": [["Cs", "4c", 0, 0.258, 0.25], ["Ce", "4a", 0, 0, 0], ["Mn", "4c", 0, 0.5401, 0.25], ["Te", "4c", 0, 0.943, 0.25], ["Te", "8f", 0, 0.3727, 0.5614]], "relaxed_in": "r²SCAN+rVV10", "before_relaxation": {"source": "a calculated one from the Open Quantum Materials Database", "space_group": "Cmcm", "cell": {"a": 4.604, "b": 17.193, "c": 12.218}, "sites": [["Cs", "4c", 0, 0.2549, 0.25], ["Ce", "4a", 0, 0, 0], ["Mn", "4c", 0, 0.5351, 0.25], ["Te", "4c", 0, 0.9402, 0.25], ["Te", "8f", 0, 0.3773, 0.5669]]}}, "notes_on_the_results": {"notes": ["Through its 6 Te, Ce shares edges with 2 Ce and 4 Mn, and corners with 2 Ce (Ce–Te–Ce 145°). Through its 4 Te, Mn shares edges with 4 Ce, and corners with 2 Mn (Mn–Te–Mn 110°). That count leaves out Cs.", "Another structure of this formula, one from OQMD in space group Pnma, is level with the crystal, and has nearly the same volume.", "Beside the open 4f shell of trivalent Ce, the gap in r²SCAN+rVV10 usually opens at the 4f levels, and one of this size was typically a third of HSE06's in our tests."], "on_the_method": {"known_error": "On compounds with a large volume per atom in our tests, it missed measured formation enthalpies by 0.06 eV per atom and volumes by 1.7% on average. Its competing phases and elements may have used any of our builds. Put on one zero, their energies agreed within 0.13 meV per atom in nine of ten, but about one magnetic run in fifty ended in another state."}}, "run_times": {"relaxation_and_ground_state": ["The learned potential PET-OMat, first guess at the structure, which DFT may not use (12 atoms): 8 s on 4 vCPUs (Intel Xeon).", "r²SCAN+rVV10 single point, 4 runs (12 atoms, spin-polarised): from 1.7 min (40 k-points, light settings) to 4.2 min (24 k-points) on 4 vCPUs (Intel Xeon), summing to 9.8 min.", "r²SCAN+rVV10 single point, 9 runs (spin-polarised): from 37 s (12 atoms, 60 k-points, light settings) to 98 s (24 atoms, 20 k-points, light settings) on 16 vCPUs, summing to 11 min.", "r²SCAN+rVV10 relaxation, 3 runs (spin-polarised): from 80 s (12 atoms, 96 k-points, 2 steps) to 14 min (24 atoms, 48 k-points, 4 steps) on 16 vCPUs, summing to 19 min.", "r²SCAN+rVV10 single point with band energies, 3 runs (24 atoms, spin-polarised): from 6.2 min (12 k-points, bands at 13 k-points) to 25 min (48 k-points, bands at 82 k-points) on 16 vCPUs (Intel Xeon), summing to 45 min.", "r²SCAN+rVV10+SOC single point with band energies (24 atoms, 12 k-points, bands at 13 k-points): 2.3 min on 16 vCPUs (Intel Xeon).", "Together these used 21 vCPU-hours."]}}